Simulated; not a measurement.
{"material": "amorphous SiO₂/largely crystalline HfO₂ with an oxide layer of 50% Bi and 50% Ca", "family": "dipole layers between amorphous silica and largely crystalline hafnia", "design": {"dopant": "Ca", "codopant": "Bi", "share": 50}, "added_cations_1e14_per_cm2": {"Bi": 3.63, "Ca": 3.63}, "method": "Learned potentials made this structure. NEP89 quenched the two films, and PET-MAD relaxed them, and then, with every mass set to 25 u, melted the middle of the stack at 5000 K, held it at 3200 K for 4.5 ps, cooled it to 1400 K in 9 ps and then to 100 K, and relaxed it. r²SCAN at 500 eV (PAW, Γ point, dipole correction) then relaxed it for up to 12 steps, towards 0.12 eV/Å. Atoms tagged 0 stayed where the potentials put them, and those tagged 2 moved as one body. The undoped stacks' and crystalline oxides' values were calculated beforehand in the DFT code, with the same PAW files. A threshold shift is the vacuum step of a blank, which is the same stack with a layer of HfO₂, less this stack's.", "check_against_measurements": "This method missed its check: for six elements, differences between mean shifts were 0.32 V off, where 0.25 was allowed and predicting no change gives 0.44. That supports a large change's direction, and not its size. The other quantities are unchecked. No measured shift was compared for Bi. No measured shift was compared for Ca.", "limits": "There is no silicon channel, gate metal or fixed charge, and the layer was put at the interface by hand. The potentials have no explicit long-range electrostatics. PET-MAD's energies favour large dipoles more than r²SCAN's do, so it probably exaggerates differences between layers. The slab's free faces can set its gap. The melt's height is fixed by an assumed volume for each oxide, which the added thickness mostly repeats.", "note": "This is one small glass. Its step scatters from glass to glass by 0.6 to 1.2 V, depending on the layer, so only the mean of many is a prediction. A state's shares are as the DFT code divides it among the atoms, and another division would give other shares.", "zero_of_the_shifts": "The blank only adds HfO₂ to HfO₂, which should shift nothing, yet its vacuum step lies 0.26 ± 0.05 V from that of the stack with no layer, for an unknown cause. So the zero of these shifts is unsure by about that much, and those from the blank were mostly more negative than the measured ones.", "threshold_shift_of_all_cells_V": {"mean": -0.897, "standard_error": 0.081, "cells": 127, "mean_from_the_stack_with_no_layer": -0.626}, "r2SCAN": {"vacuum_step_hafnia_less_silica_eV": -0.933, "slab_gap_eV": 3.67, "highest_filled_state_shares": {"O": 0.95, "Si": 0.0, "Hf": 0.04, "Ca": 0.01, "Bi": 0.0}, "lowest_empty_state_shares": {"O": 0.48, "Si": 0.03, "Hf": 0.07, "Ca": 0.01, "Bi": 0.41}, "threshold_shift_V": -0.925, "largest_force_left_eV_per_angstrom": 0.118, "dopants": {"Bi": {"effective_coordination_number": 3.25, "oxygen_bond_angstrom": 2.13, "share_of_its_oxygens_on_Si": 0.5, "share_of_its_oxygens_on_Hf": 0.5}, "Ca": {"effective_coordination_number": 4.87, "oxygen_bond_angstrom": 2.308, "share_of_its_oxygens_on_Si": 0.29, "share_of_its_oxygens_on_Hf": 0.71}}, "Si_O_Si_bridges": 43, "oxygens_on_one_Si": 10, "O_O_bonds": 0}, "structure_from_the_learned_potentials": {"cell_angstrom": [10.5, 10.5, 29.0], "elements": "O O Si O Si O O O O O Si Si O O O O O O O Si O O Si O O O O O Si O O O O Si O Si O Si O O Si O O O Si O O O Si O Si Si Si Si Si O O O O O O O O O Si Si Si Si O Si O Si Hf O O O Hf Hf O O O O O O Hf Hf O O O O O O O O O O O O O O O Hf Hf O O Hf Hf O O Hf Hf O O O Hf O O Hf Hf Hf O Hf O O O O O Hf O O Hf Hf O Hf O O O O Hf Hf O O Hf Hf O O O Ca O O Bi O Bi Ca Bi O Bi O O O Ca Ca", "tags": "000100110111100000111011001101010000010101100100101111111100111110000000112212212121222121111221222222112111122221221122112121122211211112121112111111111111111111", "positions_angstrom": [[3.497, 2.172, 6.183], [4.709, 10.22, 8.51], [0.591, 2.062, 8.545], [7.328, 2.55, 9.332], [2.102, 1.363, 6.193], [1.678, 7.81, 5.085], [0.894, 1.913, 10.11], [3.862, 2.593, 12.17], [9.574, 1.588, 8.201], [8.634, 0.607, 10.487], [5.954, 3.431, 9.128], [8.908, 3.751, 12.803], [5.047, 3.917, 10.36], [1.025, 2.388, 5.528], [9.637, 4.157, 6.276], [4.038, 8.484, 5.737], [7.383, 0.137, 8.152], [5.687, 0.768, 6.343], [4.186, 6.383, 10.612], [3.81, 4.019, 11.473], [10.288, 3.882, 11.945], [10.448, 8.305, 8.818], [4.834, 10.367, 10.15], [7.968, 2.403, 12.333], [1.365, 6.654, 7.466], [8.922, 6.267, 7.897], [8.414, 7.026, 10.433], [2.396, 8.047, 9.724], [2.509, 8.99, 5.843], [8.484, 7.703, 12.998], [2.26, 10.498, 5.318], [3.458, 0.363, 10.74], [4.19, 7.248, 8.114], [8.236, 1.189, 9.02], [9.948, 6.637, 5.55], [6.011, 10.142, 7.484], [7.526, 5.428, 5.856], [3.976, 7.644, 9.667], [5.747, 3.474, 6.258], [4.942, 8.738, 10.417], [4.978, 2.168, 6.798], [2.886, 2.632, 14.74], [9.135, 3.644, 14.428], [4.911, 2.234, 8.441], [9.001, 5.64, 6.405], [6.24, 6.902, 12.136], [5.216, 6.1, 6.218], [1.629, 1.094, 7.742], [0.823, 5.116, 11.436], [0.963, 3.523, 7.905], [4.65, 6.503, 12.171], [9.61, 6.819, 9.299], [7.596, 0.933, 11.704], [3.281, 1.808, 13.448], [7.849, 6.646, 11.938], [2.289, 4.416, 11.03], [0.952, 6.212, 12.565], [1.878, 1.084, 12.908], [6.573, 4.87, 8.311], [2.074, 9.091, 7.396], [3.821, 7.618, 13.016], [6.102, 0.577, 10.993], [8.184, 9.141, 15.199], [4.414, 0.677, 13.791], [8.774, 9.17, 13.656], [6.244, 4.941, 6.704], [4.938, 7.596, 6.746], [1.471, 7.997, 8.391], [6.199, 8.6, 7.018], [1.042, 6.544, 5.867], [1.518, 5.007, 5.583], [0.704, 3.779, 6.303], [9.869, 9.223, 19.673], [2.572, 6.942, 16.06], [6.398, 6.46, 22.099], [9.898, 3.937, 21.91], [6.442, 4.416, 19.58], [8.148, 5.345, 22.392], [8.144, 9.224, 23.845], [8.034, 10.302, 20.217], [6.398, 3.936, 21.908], [8.246, 5.0, 20.281], [2.898, 6.46, 22.101], [9.838, 0.204, 18.335], [4.647, 5.346, 22.391], [1.146, 0.097, 22.377], [8.151, 6.785, 23.912], [5.259, 8.155, 17.788], [9.897, 1.217, 22.091], [0.257, 7.65, 18.976], [8.237, 8.42, 18.484], [3.279, 10.294, 18.028], [4.548, 4.953, 20.247], [4.645, 9.225, 23.849], [4.648, 6.784, 23.915], [2.749, 7.766, 18.379], [6.395, 9.188, 21.896], [4.646, 3.971, 23.861], [9.898, 6.463, 22.09], [4.645, 1.529, 23.906], [9.898, 9.191, 21.894], [6.398, 7.935, 23.482], [4.492, 6.449, 18.627], [4.726, 10.388, 20.173], [2.898, 9.186, 21.895], [6.358, 8.616, 19.5], [10.028, 4.241, 19.694], [0.964, 2.826, 19.76], [8.881, 3.02, 18.533], [1.146, 5.345, 22.39], [9.898, 7.933, 23.477], [1.148, 3.971, 23.862], [1.147, 1.529, 23.908], [0.512, 2.236, 16.462], [2.898, 7.934, 23.482], [2.896, 1.212, 22.09], [8.07, 5.108, 12.394], [4.835, 1.2, 18.515], [9.897, 2.679, 23.49], [6.397, 2.678, 23.488], [2.126, 9.576, 15.435], [9.486, 3.299, 16.45], [8.146, 3.971, 23.864], [1.161, 5.342, 20.269], [2.896, 3.936, 21.906], [5.107, 9.05, 15.359], [10.329, 7.278, 16.194], [4.646, 0.096, 22.376], [1.142, 6.784, 23.912], [6.397, 1.212, 22.094], [8.08, 1.16, 18.572], [2.645, 3.972, 19.809], [8.147, 1.529, 23.91], [3.067, 9.162, 19.804], [1.236, 10.132, 20.183], [6.375, 2.36, 19.287], [2.782, 5.164, 18.148], [1.146, 9.224, 23.848], [1.172, 6.547, 17.587], [8.147, 0.099, 22.376], [4.495, 7.787, 20.241], [6.501, 10.5, 17.882], [3.461, 8.736, 16.523], [2.897, 2.678, 23.486], [0.16, 5.793, 10.022], [7.802, 10.319, 12.892], [6.478, 6.602, 19.383], [1.359, 1.194, 18.307], [8.134, 1.751, 16.534], [10.349, 4.891, 17.674], [8.291, 7.468, 16.601], [5.541, 4.825, 17.799], [1.414, 0.168, 11.1], [1.282, 7.641, 14.216], [5.175, 9.274, 13.291], [3.37, 2.533, 18.616], [6.441, 0.626, 15.662], [4.364, 5.011, 12.675], [10.309, 9.548, 13.574], [5.061, 1.842, 16.621], [0.83, 0.698, 14.836], [3.806, 3.71, 16.46]]}, "structure_after_r2SCAN": {"cell_angstrom": [10.5, 10.5, 29.0], "elements": "O O Si O Si O O O O O Si Si O O O O O O O Si O O Si O O O O O Si O O O O Si O Si O Si O O Si O O O Si O O O Si O Si Si Si Si Si O O O O O O O O O Si Si Si Si O Si O Si Hf O O O Hf Hf O O O O O O Hf Hf O O O O O O O O O O O O O O O Hf Hf O O Hf Hf O O Hf Hf O O O Hf O O Hf Hf Hf O Hf O O O O O Hf O O Hf Hf O Hf O O O O Hf Hf O O Hf Hf O O O Ca O O Bi O Bi Ca Bi O Bi O O O Ca Ca", "tags": "000100110111100000111011001101010000010101100100101111111100111110000000112212212121222121111221222222112111122221221122112121122211211112121112111111111111111111", "positions_angstrom": [[3.497, 2.172, 6.183], [4.709, 10.22, 8.51], [0.591, 2.062, 8.545], [7.334, 2.55, 9.321], [2.102, 1.363, 6.193], [1.678, 7.81, 5.085], [0.903, 1.888, 10.1], [3.788, 2.525, 12.057], [9.574, 1.588, 8.201], [8.63, 0.568, 10.467], [5.958, 3.425, 9.116], [8.894, 3.714, 12.687], [5.048, 3.908, 10.342], [1.025, 2.388, 5.528], [9.637, 4.157, 6.276], [4.038, 8.484, 5.737], [7.383, 0.137, 8.152], [5.687, 0.768, 6.343], [4.163, 6.332, 10.575], [3.769, 3.969, 11.407], [10.256, 3.832, 11.805], [10.448, 8.305, 8.818], [4.813, 10.328, 10.137], [7.938, 2.377, 12.252], [1.365, 6.654, 7.466], [8.922, 6.267, 7.897], [8.401, 7.034, 10.398], [2.394, 8.033, 9.724], [2.509, 8.99, 5.843], [8.442, 7.655, 12.958], [2.26, 10.498, 5.318], [3.419, 0.24, 10.743], [4.19, 7.248, 8.114], [8.236, 1.189, 9.02], [9.948, 6.637, 5.55], [6.011, 10.142, 7.484], [7.526, 5.428, 5.856], [3.97, 7.614, 9.663], [5.747, 3.474, 6.258], [4.968, 8.696, 10.378], [4.978, 2.168, 6.798], [2.761, 2.522, 14.598], [9.13, 3.603, 14.295], [4.911, 2.234, 8.441], [9.001, 5.64, 6.405], [6.21, 6.817, 12.092], [5.216, 6.1, 6.218], [1.629, 1.094, 7.742], [0.799, 5.065, 11.338], [0.963, 3.523, 7.905], [4.623, 6.426, 12.134], [9.606, 6.826, 9.282], [7.568, 0.903, 11.657], [3.186, 1.711, 13.309], [7.823, 6.61, 11.881], [2.268, 4.385, 10.929], [0.914, 6.152, 12.466], [1.781, 1.003, 12.78], [6.573, 4.87, 8.311], [2.074, 9.091, 7.396], [3.79, 7.555, 12.948], [6.08, 0.566, 10.945], [8.229, 9.123, 15.116], [4.315, 0.587, 13.646], [8.76, 9.136, 13.561], [6.244, 4.941, 6.704], [4.938, 7.596, 6.746], [1.471, 7.997, 8.391], [6.199, 8.6, 7.018], [1.042, 6.544, 5.867], [1.518, 5.007, 5.583], [0.704, 3.779, 6.303], [9.819, 9.097, 19.452], [2.559, 6.842, 15.848], [6.345, 6.3, 21.87], [9.845, 3.777, 21.68], [6.396, 4.273, 19.362], [8.094, 5.184, 22.162], [8.09, 9.063, 23.616], [7.983, 10.169, 19.989], [6.345, 3.775, 21.678], [8.189, 4.876, 20.067], [2.844, 6.299, 21.871], [9.795, 0.08, 18.123], [4.594, 5.185, 22.162], [1.093, -0.063, 22.148], [8.098, 6.624, 23.682], [5.207, 8.038, 17.586], [9.844, 1.056, 21.862], [0.197, 7.535, 18.732], [8.187, 8.293, 18.266], [3.24, 10.162, 17.821], [4.495, 4.812, 20.017], [4.592, 9.064, 23.62], [4.594, 6.624, 23.685], [2.702, 7.63, 18.174], [6.341, 9.028, 21.666], [4.592, 3.81, 23.631], [9.844, 6.302, 21.86], [4.592, 1.369, 23.676], [9.844, 9.03, 21.664], [6.345, 7.774, 23.252], [4.46, 6.311, 18.396], [4.689, 10.241, 19.947], [2.844, 9.025, 21.666], [6.31, 8.473, 19.288], [9.973, 4.133, 19.488], [0.91, 2.715, 19.535], [8.816, 2.906, 18.355], [1.093, 5.185, 22.161], [9.844, 7.772, 23.247], [1.095, 3.811, 23.633], [1.094, 1.368, 23.678], [0.466, 2.157, 16.328], [2.844, 7.774, 23.253], [2.843, 1.051, 21.86], [8.057, 5.069, 12.296], [4.794, 1.072, 18.305], [9.844, 2.518, 23.26], [6.344, 2.517, 23.258], [2.105, 9.492, 15.245], [9.45, 3.222, 16.3], [8.093, 3.81, 23.634], [1.115, 5.224, 20.036], [2.842, 3.775, 21.677], [5.107, 9.007, 15.213], [10.318, 7.194, 15.972], [4.592, -0.065, 22.146], [1.089, 6.623, 23.682], [6.344, 1.052, 21.864], [8.036, 1.039, 18.357], [2.591, 3.849, 19.586], [8.094, 1.368, 23.68], [3.029, 9.018, 19.588], [1.192, 9.984, 19.959], [6.327, 2.218, 19.08], [2.72, 5.023, 17.909], [1.092, 9.063, 23.618], [1.137, 6.434, 17.373], [8.094, -0.062, 22.147], [4.458, 7.639, 20.03], [6.466, 10.397, 17.643], [3.432, 8.626, 16.326], [2.844, 2.517, 23.256], [0.153, 5.775, 9.949], [7.768, 10.279, 12.828], [6.439, 6.459, 19.142], [1.325, 1.061, 18.13], [8.106, 1.656, 16.335], [10.265, 4.814, 17.474], [8.282, 7.351, 16.387], [5.494, 4.676, 17.58], [1.337, 0.072, 11.0], [1.258, 7.594, 14.061], [5.126, 9.22, 13.157], [3.328, 2.389, 18.444], [6.413, 0.557, 15.472], [4.308, 4.939, 12.635], [10.286, 9.519, 13.382], [4.996, 1.736, 16.421], [0.79, 0.628, 14.722], [3.744, 3.598, 16.271]]}, "run_times": ["melt and quench of 2 cells with the learned potential PET-MAD, 64 runs (162 atoms): 3,067 to 6,773 s each on 4 vCPUs (AMD EPYC, Intel Xeon).", "r²SCAN relaxation, 128 runs (162 atoms): 112 to 903 s each on 16 vCPUs (AMD EPYC, Intel Xeon).", "HSE06 single point, 4 runs (162 atoms): 463 to 796 s each on 16 vCPUs (AMD EPYC)."]}